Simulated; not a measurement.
{"film": "amorphous InGaZnO₄ (cooled at 270 K/ps)", "defect": "one added H", "method": "Plane-wave PAW DFT in VASP 6.6.1, with the potentials In_d, Ga_d_GW, Zn, O and H, at 450 eV, in a periodic amorphous cell of about 72 metal atoms, made self-consistent at the one k-point (¼, ¼, ¼). Each run begins with a rough one in PBEsol, which in a charged cell gives a BRMIX warning, as it starts from neutral atoms. Every run is a single point at a structure that r²SCAN relaxed in our DFT code, in a cell that a learned potential had quenched. A defect's structure is a minimum from a search about one site. It needn't be the lowest there, nor its charge the stable one. The cell has one defect for about 100 O, and a uniform background cancels any charge. Its O are matched to the perfect film's by the least movement, which also names any vacant site, and a distance from the defect is from the nearest of that site and its H. The O K edge is the absorption of X-rays by one O's 1s electron, in the dipole approximation, as the mean of three polarisations. The cell is made self-consistent, without spin, with a whole 1s electron or half of one taken from that O and from the cell, in the meta-GGA r²SCAN or LAK. With that density held, the empty levels are found at four special k-points. A line's energy is its level, plus the cost in total energy of the whole hole in the same functional, plus one constant for each method, which puts crystalline ZnO's highest peak at 537.6 eV, the median of seven published spectra, which span 1.1 eV. Lines are Gaussians, 1 eV wide at half height, and there are no vibrations or excitations of a second electron. Everything is for 528 to 548 eV. The edge is where the cross-section first reaches 0.25 Mb, the mean energy is weighted by it, and a peak is a maximum that stands out by 3% of the highest. An initial-state shift is the depth of r²SCAN's 1s level with no hole, less the mean in the perfect cell. For that, the levels of the half of the atoms that lie furthest from the defect are aligned with the perfect cell's. The O is the hydroxyl's, or at a vacancy the one within 4 Å whose level the vacancy changes most, up or down. It's compared with the O at the same site of the perfect film. A film's spectrum would be the mean over all its O. The initial-state shifts aren't corrected for the charged defect's periodic images or background. In, Ga and Zn count as bonded to O within 2.65, 2.35 and 2.5 Å, and to H within 2.45, 2.2 and 2.25, and H to O within 1.3.", "film's_making": "The film is modelled by 8 cubic, periodic and stoichiometric cells of 168 atoms, with no surface and no hydrogen of their own. A learned potential cooled each from a melt, at 270 K/ps from 1,900 to 700 K, at no pressure. r²SCAN relaxed the cells to zero pressure, though a cube keeps a shear stress of about 1 GPa, and aged them: it put a vacancy (neutral, and +2) or a proton at each O, or a hydride beside each metal atom, relaxed, undid that and relaxed again, and kept any form that was over 0.04 eV lower with no O–O or metal–metal bond. A wider search can still find lower ones. A sputtered or ALD film isn't made so, and its structure may differ.", "known_errors": "At three sites in r²SCAN with a whole hole, a 3×3×3 mesh in place of the four k-points changed the cross-section by 1% on average, and moved the edge and peaks by at most 0.1 eV, though a faint peak can come or go. No larger cell was tried, and no second code has repeated a spectrum.", "lab_check": "Six measured peaks of crystalline β-Ga₂O₃, In₂O₃ and Mg(OH)₂ were compared with our nearest ones. On the scale that we had fixed beforehand, from the highest peaks of ZnO and MgO, r²SCAN's with a whole hole were 1.0 eV off on average, or 30% of the peaks' spacing, which misses our bar of 15%. That matched different peaks of MgO, so after seeing the spectra we set the scale here on ZnO alone. On it the miss is 0.5 eV (15%) with a whole hole in either functional, which is no fresh test. Half a hole does as well on the oxides, but gives no separate first peak in the hydroxide. The heights weren't checked, and we found no measured spectrum of a film like these or of a defect.", "series": "O K edges: added H atoms in amorphous InGaZnO₄ (cooled at 270 K/ps)", "cell": {"name": "cell 6, site 136", "atoms_with_no_defect": "In24 Ga24 Zn24 O96", "side_Å": 12.91, "film's_density_g/cm³": 5.75}, "charge": "+1", "hydrogen_is": "a hydroxyl", "atoms_within_4_Å_of_the_defect_or_described_below,_by_their_numbers_in_this_cell,_xyz_in_Å": "H 168: 0.00 0.00 0.00; O 155: 0.38 0.86 0.30; O 136: -1.10 -1.15 -0.67; Ga 37: -1.15 1.85 0.90; Zn 50: 0.36 1.99 -1.56; Ga 43: -0.54 -0.63 -2.44; O 123: 1.23 -1.17 1.98; In 12: -0.13 -2.66 0.61; In 3: 2.25 0.66 1.43; O 154: -1.50 2.28 -0.83; O 102: 0.92 0.48 -2.71; O 91: 3.00 -0.41 -0.24; Ga 44: -2.96 -0.49 -0.94; O 98: 1.30 -2.82 -0.92; O 117: -2.16 0.24 -2.59; O 86: -2.49 1.23 1.97; O 87: -1.28 -2.38 2.31; O 137: -0.22 2.98 1.97; Ga 45: -0.07 -1.46 3.31; Ga 36: 3.05 -2.20 -0.65; O 84: -3.71 -0.89 0.76; O 122: 2.42 2.81 1.28; In 0: 3.24 0.13 -2.26", "O": "atom 155", "is": "a hydroxyl's O", "neighbours_(and_how_many_O_each_metal_has)": "Ga at 1.92 Å (4 O), Zn at 2.17 Å (4 O), In at 2.19 Å (6 O); H at 0.989 Å", "from_the_defect_Å": 0.99, "in_the_perfect_film": "Ga at 1.84 Å (4 O), Zn at 1.97 Å (4 O), In at 2.08 Å (6 O)", "moved_from_there_Å": 0.18, "initial-state_shift_in_r²SCAN_eV": 1.13, "of_which_the_change_from_the_perfect_film_eV": 1.54, "absorption_in_the_perfect_film": {"cross-section_in_Mb_at_every_0.5_eV_from_528_eV": {"r²SCAN, whole hole": "0.00 0.00 0.00 0.00 0.01 0.02 0.06 0.16 0.35 0.62 0.88 1.04 1.06 0.89 0.69 0.56 0.51 0.54 0.57 0.60 0.68 0.66 0.57 0.55 0.57 0.57 0.52 0.45 0.45 0.51 0.53 0.56 0.59 0.60 0.59 0.52 0.43 0.39 0.37 0.35 0.36", "r²SCAN, half a hole": "0.00 0.00 0.00 0.01 0.02 0.05 0.10 0.19 0.34 0.54 0.75 0.92 1.03 1.06 0.96 0.74 0.67 0.66 0.65 0.71 0.74 0.71 0.66 0.66 0.68 0.67 0.59 0.54 0.59 0.59 0.61 0.67 0.71 0.74 0.71 0.59 0.50 0.47 0.44 0.43 0.45", "LAK, whole hole": "0.00 0.00 0.00 0.00 0.01 0.03 0.08 0.18 0.38 0.65 0.92 1.05 1.00 0.80 0.62 0.52 0.49 0.52 0.55 0.59 0.65 0.62 0.55 0.53 0.55 0.55 0.52 0.44 0.44 0.50 0.53 0.56 0.59 0.59 0.57 0.50 0.42 0.38 0.36 0.34 0.35"}, "peaks_in_eV_(and_Mb)": {"r²SCAN, whole hole": "533.8 (1.07), 538.1 (0.68), 544.4 (0.60)", "r²SCAN, half a hole": "534.4 (1.06), 538.0 (0.74), 544.6 (0.74)", "LAK, whole hole": "533.6 (1.05), 538.1 (0.65), 544.1 (0.60)"}, "edge_eV": {"r²SCAN, whole hole": 531.77, "r²SCAN, half a hole": 531.73, "LAK, whole hole": 531.69}, "mean_energy_eV": {"r²SCAN, whole hole": 538.95, "r²SCAN, half a hole": 539.19, "LAK, whole hole": 538.92}}, "absorption_with_the_defect": {"cross-section_in_Mb_at_every_0.5_eV_from_528_eV": {"r²SCAN, whole hole": "0.00 0.00 0.00 0.00 0.00 0.00 0.00 0.00 0.00 0.01 0.03 0.10 0.25 0.50 0.82 1.06 1.05 0.95 1.00 1.04 0.93 0.98 1.00 0.99 1.01 0.92 0.81 0.67 0.57 0.54 0.54 0.52 0.50 0.47 0.45 0.45 0.47 0.44 0.42 0.42 0.38", "r²SCAN, half a hole": "0.00 0.00 0.00 0.00 0.00 0.00 0.00 0.00 0.01 0.02 0.05 0.12 0.23 0.38 0.62 0.83 0.89 0.92 0.94 0.77 0.73 0.84 0.89 1.03 1.12 1.17 1.15 1.02 0.88 0.84 0.84 0.79 0.70 0.61 0.57 0.61 0.59 0.55 0.55 0.51 0.45", "LAK, whole hole": "0.00 0.00 0.00 0.00 0.00 0.00 0.00 0.00 0.00 0.01 0.03 0.10 0.23 0.48 0.81 1.06 1.07 0.96 0.99 1.04 0.91 0.94 0.95 0.92 0.96 0.91 0.80 0.67 0.56 0.51 0.52 0.52 0.50 0.48 0.46 0.46 0.48 0.46 0.42 0.41 0.37"}, "peaks_in_eV_(and_Mb)": {"r²SCAN, whole hole": "535.7 (1.09), 537.3 (1.05), 539.8 (1.02)", "r²SCAN, half a hole": "536.8 (0.96), 540.7 (1.18), 545.6 (0.61)", "LAK, whole hole": "535.7 (1.09), 537.3 (1.05), 538.8 (0.96), 540.0 (0.96)"}, "edge_eV": {"r²SCAN, whole hole": 534.0, "r²SCAN, half a hole": 534.09, "LAK, whole hole": 534.04}, "mean_energy_eV": {"r²SCAN, whole hole": 539.93, "r²SCAN, half a hole": 540.62, "LAK, whole hole": 539.94}}, "change_from_the_perfect_film_eV": {"edge": {"r²SCAN, whole hole": 2.23, "r²SCAN, half a hole": 2.36, "LAK, whole hole": 2.35}, "mean energy": {"r²SCAN, whole hole": 0.97, "r²SCAN, half a hole": 1.43, "LAK, whole hole": 1.02}}, "run_times": ["r²SCAN ground state, with core levels and field gradients, in VASP, 2 runs (168 to 169 atoms): 670 to 923 s each on 16 vCPUs (Intel Xeon).", "r²SCAN single point with a core hole, and its absorption at that density, in VASP, 2 runs (168 to 169 atoms): 3,191 to 3,319 s each on 16 vCPUs (AMD EPYC).", "r²SCAN single point with half a core hole, and its absorption at that density, in VASP, 2 runs (168 to 169 atoms): 1,742 to 2,608 s each on 16 vCPUs (AMD EPYC, Intel Xeon).", "LAK single point with a core hole, and its absorption at that density, in VASP, 2 runs (168 to 169 atoms): 1,897 to 2,486 s each on 16 vCPUs (AMD EPYC, Intel Xeon).", "LAK ground state, with core levels and field gradients, in VASP, 2 runs (168 to 169 atoms): 645 to 773 s each on 16 vCPUs (Intel Xeon)."]}